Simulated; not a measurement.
{"property": "hyperfine couplings of a paramagnetic defect, as ESR and ENDOR would see them", "host": "silicon", "formula": "Si", "defect": "Ag on a site of Si next to an interstitial H", "symbol": "Ag_Si–H_i", "charge": -1, "spin_S": "1/2", "method": "Every coupling is calculated by DFT, and not measured, in the plane-wave PAW program VASP 6.6.1 (a patched build), with the tensors as in Szász, Hornos, Marsman and Gali (Phys. Rev. B 88, 075202). Each is under its method's name: the screened hybrid HSE06; DD-PBE0, an unscreened hybrid with a share of 1/ε∞ = 0.089 of exact exchange (with ε∞ from HSE06 in our DFT code); the meta-GGA r²SCAN; or the GGA PBEsol. With less exact exchange a trapped carrier tends to spread further. The cell has 216 sites, on r²SCAN's lattice from our DFT code, with the Γ point alone, a cutoff of 400 eV and the PAW files Ag_sv_GW, H and Si_GW. The starting structure and the spin came from an earlier search over sites, shapes and spins, in r²SCAN and HSE06 in our DFT code. HSE06 relaxed it at that spin, aiming at forces under 0.05 eV/Å. Each method was then made self-consistent at that one structure and spin, from HSE06's orbitals. To show the one k-point's error, which is probably smaller in the hybrids, PBEsol was also run on a 2×2×2 Monkhorst–Pack mesh. The contact term includes VASP's perturbative term for the core's polarisation at Ag, which VASP finds with a GGA's potential in every method. It leaves out the frozen core's polarisation at Si. The calculation is scalar-relativistic, with no spin–orbit coupling, and so has no g shift and no orbital term. It has no vibrations either. Nuclear spins, moments and abundances are from EasySpin's table, after Stone (IAEA INDC(NDS)-0658 and 0650).", "lab_check": "For transition-metal guests' own nuclei, the method missed its check against 28 measured couplings: HSE06's median error in a coupling's size was 39%, with 8 within 30%. DD-PBE0's was 39%, r²SCAN's 51% and PBEsol's 48%. Even the 16 d³ and d⁵ ions of V to Fe, which have little orbital moment, were all too small in size in HSE06, by 30 to 57%. The 5 d⁷ and d⁸ ions of Co, Ni and Cu, whose orbital term is left out, were all too large, by 15 to 216%. For nuclei other than transition-metal guests' own, the method passed its check against 73 measured couplings of 45 centres: HSE06's median error in a coupling's size was 7%, with 65 within 30%. DD-PBE0's was 7%, r²SCAN's 10% and PBEsol's 19%. HSE06's median error in 16 measured quadrupole couplings' sizes was 8%, and 58 of 71 centres had the point group of their source's model. Signs weren't checked, and many of the measured values were read from abstracts or from others' tables. Another 8 measured centres have no finished calculation.", "known_error": "In tests in HSE06 on a few centres, the largest coupling of the atom with the most spin changed by up to 7% in a cell twice as large (5 centres, in SiC, AlN, Si₃N₄ and HfO₂), by up to 3% with a higher cutoff and finer grids (9 centres), and by under 1% when relaxed further (10). In the first two of those tests, weaker couplings changed by up to 11% and 6%. All of those were at the Γ point. For five more centres in smaller cells of InGaZnO₄, In₂O₃ and ZnO, three of them at a mean-value point, the higher cutoff and finer grids changed none by over 4%. In narrower gaps the spin reaches further, and the errors are larger: for Se⁺ in Si, in PBEsol, 512 sites on a mesh changed the nearest Si's coupling by about 20%, and a weaker one by over a factor of two. Each PAW file was tested on a few small radicals or free ions, against all-electron X2C in PySCF in the same functional, with the coupling's operator by our own code. Each isotope below has VASP's error in a for the worst test with s-like spin, and for the worst with pure p or d spin, whose a comes from polarisation alone, where there was such a test. Those errors are percentages of the all-electron HSE06 value, and a positive one lies on the side away from zero. With p or d spin, much of r²SCAN's and PBEsol's difference from HSE06 in a is this error in the core's treatment, so b and the atoms' spins compare the functionals more fairly. The field gradients weren't tested in that way. Quadrupole couplings of B, Zn, Ga, Ge and In may be somewhat off. Searching 61 defects again, with three times the random moves, found a lower state at 7 of their 183 stable charges (4%).", "definitions": "Couplings are for H = S·A·I, with the state's whole spin S, and include the sign of the isotope's magnetic moment. The isotropic part a is the contact term. The axial part b is half of the dipolar principal value of largest size, so an axial tensor has a + 2b along its axis and a − b across it. At g = 2, 28.0 MHz splits a line by 1 mT. Vzz is the electric field gradient's principal value of largest size, and η is |Vxx − Vyy|/|Vzz|. In the methods other than HSE06, b and Vzz are from the principal values whose axes lie nearest to HSE06's. An atom's spin is the net spin, in electrons, of all the space that is nearer to it than to any other atom, so a vacancy's is shared among its neighbours. The parts by angular momentum are those within its PAW sphere, which misses much of a diffuse orbital and can take in some of a neighbour's. Places are in Å from the defect's middle. They and the axes are in the Cartesian frame of the primitive cell below. A small v is a vacancy.", "notes": ["Its relaxation ended with a force of 0.10 eV/Å.", "Spin lies in the d shell of Ag. Except in high-spin d⁵ and octahedral d³, the missing orbital term can change its couplings by up to a factor of three, or even their sign."], "structure_in_HSE06": {"in_words": "One Ag lies on a 4-fold site of Si, with 1 H at 1.76 Å and 4 Si at 2.36 to 2.79 Å. One H lies between the sites, with 1 Si at 1.55 Å and 1 Ag at 1.76 Å. Those two atoms are 1.76 Å apart.", "atoms_as_element_x_y_z_spin": ["Ag 0.63 0.62 0.01 0.15", "H -0.63 -0.62 -0.01 0.02", "Si -1.07 -1.07 -1.42 0.00", "Si 1.94 1.94 -1.44 0.01", "Si 1.85 -0.87 1.52 0.21", "Si -0.87 1.85 1.52 0.21", "Si -2.37 -2.37 0.02 0.00"]}, "spin_on_all_atoms_by_element": {"HSE06": {"Ag": 0.15, "H": 0.02, "Si": 0.82}, "DD-PBE0": {"Ag": 0.15, "H": 0.02, "Si": 0.83}, "r²SCAN": {"Ag": 0.15, "H": 0.02, "Si": 0.83}, "PBEsol": {"Ag": 0.13, "H": 0.02, "Si": 0.85}, "PBEsol on the mesh": {"Ag": 0.14, "H": 0.02, "Si": 0.84}}, "isotopes": {"¹⁰⁷Ag": {"I": "1/2", "γ/2π_MHz/T": -1.731, "natural_abundance_percent": 51.839, "tests_on_radicals": {"with pure d spin": {"all_electron_a_in_HSE06_MHz": 108, "VASP's_error_percent": {"HSE06": 2}}, "with s-like spin": {"all_electron_a_in_HSE06_MHz": -1759, "VASP's_error_percent": {"HSE06": 1, "r²SCAN": 1, "PBEsol": 0}}, "VASP's_error_in_b_in_HSE06_percent": 1}}, "¹H": {"I": "1/2", "γ/2π_MHz/T": 42.577, "natural_abundance_percent": 99.9885, "tests_on_radicals": {"with s-like spin": {"all_electron_a_in_HSE06_MHz": 1440, "VASP's_error_percent": {"HSE06": 0, "r²SCAN": 1, "PBEsol": 0}}}}, "²⁹Si": {"I": "1/2", "γ/2π_MHz/T": -8.465, "natural_abundance_percent": 4.6832, "tests_on_radicals": {"with s-like spin": {"all_electron_a_in_HSE06_MHz": -416, "VASP's_error_percent": {"HSE06": 1, "r²SCAN": -5, "PBEsol": 2}}, "with pure p spin": {"all_electron_a_in_HSE06_MHz": -145, "VASP's_error_percent": {"HSE06": 3, "r²SCAN": -15, "PBEsol": 8}}, "VASP's_error_in_b_in_HSE06_percent": -1}}}, "about_the_shells": "No symmetry was imposed on the runs. The approximate point group has those of the crystal's operations that keep the nearby atoms within 0.07 Å (0.2 Å in a flexible network, if its bonds match), and the main spins and their couplings within 15%, in HSE06 or on a mesh if one was run. Spins and tensors are averaged over it, since the supercell and its k-point often have less symmetry than the defect. Where they split like nuclei by more than that, the group found is too low. A shell is the nuclei of one element that lie about as far from the defect's middle and whose principal values match within about 5% of the largest, by symmetry or by chance. Its values are their mean, and its place, neighbours and axis are those of one of them. Only the defect's own atoms, those with the most spin and the most strongly coupled are given, and none that lies nearly as close to the defect's image in the next cell. The values are for one frozen structure, whose spin can be gathered on fewer atoms than ESR finds. A real centre that hops or tunnels between like distortions shows their average, and one on another of the host's sites may differ.", "approximate_point_group": "Cs", "shells": [{"nucleus": "¹⁰⁷Ag", "count": 1, "role": "the defect's own", "place_Å": "0.63 0.62 0.01", "from_the_nearest_atom_with_the_most_spin_Å": 2.45, "neighbours": "1 H at 1.76 Å and 4 Si at 2.36 to 2.79 Å", "spin_on_each_atom": {"HSE06": 0.154, "DD-PBE0": 0.147, "r²SCAN": 0.148, "PBEsol": 0.134, "PBEsol on the mesh": 0.135}, "spin_in_its_sphere_in_HSE06": {"s": -0.002, "p": 0.026, "d": 0.039}, "isotropic_a_MHz": {"HSE06": 17.7, "DD-PBE0": 13.2, "r²SCAN": 19.8, "PBEsol": 5.41, "PBEsol on the mesh": 5.1}, "core's_part_of_a_in_HSE06_MHz": 2.34, "axial_b_MHz": {"HSE06": -17.3, "DD-PBE0": -15.8, "r²SCAN": -16.3, "PBEsol": -13.7, "PBEsol on the mesh": -12.6}, "principal_values_in_HSE06_MHz": [40.4, 29.6, -16.9], "axis_of_b_in_HSE06": "0.71 -0.71 0.00"}, {"nucleus": "¹H", "count": 1, "role": "the defect's own", "place_Å": "-0.63 -0.62 -0.01", "from_the_nearest_atom_with_the_most_spin_Å": 2.92, "neighbours": "1 Si at 1.55 Å and 1 Ag at 1.76 Å", "spin_on_each_atom": {"HSE06": 0.024, "DD-PBE0": 0.022, "r²SCAN": 0.021, "PBEsol": 0.02, "PBEsol on the mesh": 0.022}, "isotropic_a_MHz": {"HSE06": -0.98, "DD-PBE0": -1.26, "r²SCAN": 0.33, "PBEsol": -1.59, "PBEsol on the mesh": -2.21}, "axial_b_MHz": {"HSE06": -1.54, "DD-PBE0": -1.39, "r²SCAN": -1.37, "PBEsol": -1.17, "PBEsol on the mesh": -1.16}, "principal_values_in_HSE06_MHz": [-4.06, 0.81, 0.31], "axis_of_b_in_HSE06": "-0.12 -0.12 0.98"}, {"nucleus": "²⁹Si", "count": 2, "role": "the one with the most spin in HSE06", "place_Å": "-0.87 1.85 1.52", "neighbours": "3 Si at 2.32 to 2.36 Å and 1 Ag at 2.46 Å", "spin_on_each_atom": {"HSE06": 0.211, "DD-PBE0": 0.193, "r²SCAN": 0.202, "PBEsol": 0.167, "PBEsol on the mesh": 0.16}, "spin_in_its_sphere_in_HSE06": {"s": 0.017, "p": 0.081}, "isotropic_a_MHz": {"HSE06": -135, "DD-PBE0": -114, "r²SCAN": -128, "PBEsol": -94.5, "PBEsol on the mesh": -93.7}, "axial_b_MHz": {"HSE06": -26.0, "DD-PBE0": -23.7, "r²SCAN": -24.7, "PBEsol": -20.4, "PBEsol on the mesh": -19.2}, "principal_values_in_HSE06_MHz": [-187, -110, -109], "axis_of_b_in_HSE06": "0.61 -0.60 -0.52"}, {"nucleus": "²⁹Si", "count": 2, "place_Å": "-3.59 4.55 1.41", "from_the_nearest_atom_with_the_most_spin_Å": 3.84, "neighbours": "4 Si at 2.36 to 2.37 Å", "spin_on_each_atom": {"HSE06": 0.034, "DD-PBE0": 0.033, "r²SCAN": 0.034, "PBEsol": 0.032, "PBEsol on the mesh": 0.032}, "spin_in_its_sphere_in_HSE06": {"s": 0.003, "p": 0.012, "d": 0.001}, "isotropic_a_MHz": {"HSE06": -28.7, "DD-PBE0": -27.6, "r²SCAN": -32.2, "PBEsol": -28.8, "PBEsol on the mesh": -28.8}, "axial_b_MHz": {"HSE06": -4.19, "DD-PBE0": -4.11, "r²SCAN": -4.19, "PBEsol": -3.81, "PBEsol on the mesh": -3.55}, "principal_values_in_HSE06_MHz": [-37.1, -25.0, -24.1], "axis_of_b_in_HSE06": "-0.59 0.59 0.55"}, {"nucleus": "²⁹Si", "count": 2, "place_Å": "3.17 -2.20 0.09", "from_the_nearest_atom_with_the_most_spin_Å": 2.36, "neighbours": "4 Si at 2.36 to 2.37 Å", "spin_on_each_atom": {"HSE06": 0.041, "DD-PBE0": 0.04, "r²SCAN": 0.037, "PBEsol": 0.039, "PBEsol on the mesh": 0.037}, "spin_in_its_sphere_in_HSE06": {"s": 0.002, "p": 0.009, "d": 0.004}, "isotropic_a_MHz": {"PBEsol": -13.1, "PBEsol on the mesh": -19.2}, "axial_b_MHz": {"HSE06": -3.71, "DD-PBE0": -3.6, "r²SCAN": -3.42, "PBEsol": -3.42, "PBEsol on the mesh": -2.98}, "principal_values_in_HSE06_MHz": [-24.9, -14.5, -13.0], "axis_of_b_in_HSE06": "-0.60 0.60 0.53"}, {"nucleus": "²⁹Si", "count": 2, "place_Å": "-3.62 1.82 4.15", "from_the_nearest_atom_with_the_most_spin_Å": 3.8, "neighbours": "4 Si at 2.35 to 2.36 Å", "spin_on_each_atom": {"HSE06": 0.015, "DD-PBE0": 0.015, "r²SCAN": 0.016, "PBEsol": 0.015, "PBEsol on the mesh": 0.016}, "spin_in_its_sphere_in_HSE06": {"s": 0.001, "p": 0.005}, "isotropic_a_MHz": {"HSE06": -12.2, "DD-PBE0": -12.1, "r²SCAN": -14.2, "PBEsol": -12.6, "PBEsol on the mesh": -11.5}, "axial_b_MHz": {"HSE06": -2.0, "DD-PBE0": -2.02, "r²SCAN": -2.09, "PBEsol": -1.93, "PBEsol on the mesh": -2.01}, "principal_values_in_HSE06_MHz": [-16.2, -10.4, -10.1], "axis_of_b_in_HSE06": "-0.59 0.59 0.56"}, {"nucleus": "²⁹Si", "count": 2, "place_Å": "-0.87 4.58 4.17", "from_the_nearest_atom_with_the_most_spin_Å": 3.8, "neighbours": "4 Si at 2.35 to 2.36 Å", "spin_on_each_atom": {"HSE06": 0.015, "DD-PBE0": 0.016, "r²SCAN": 0.016, "PBEsol": 0.017, "PBEsol on the mesh": 0.016}, "spin_in_its_sphere_in_HSE06": {"s": 0.001, "p": 0.006}, "isotropic_a_MHz": {"HSE06": -11.5, "DD-PBE0": -11.2, "r²SCAN": -13.2, "PBEsol": -10.8, "PBEsol on the mesh": -11.2}, "axial_b_MHz": {"HSE06": -2.09, "DD-PBE0": -2.14, "r²SCAN": -2.2, "PBEsol": -2.16, "PBEsol on the mesh": -2.02}, "principal_values_in_HSE06_MHz": [-15.7, -9.61, -9.32], "axis_of_b_in_HSE06": "0.61 -0.58 -0.54"}, {"nucleus": "²⁹Si", "count": 1, "caution": "Some of these results are doubtful; see the notes after them.", "place_Å": "1.94 1.94 -1.44", "from_the_nearest_atom_with_the_most_spin_Å": 4.08, "neighbours": "3 Si at 2.31 to 2.32 Å and 1 Ag at 2.36 Å", "spin_on_each_atom": {"HSE06": 0.007, "DD-PBE0": 0.009, "r²SCAN": 0.007, "PBEsol": 0.013, "PBEsol on the mesh": 0.024}, "spin_in_its_sphere_in_HSE06": {"s": -0.001, "p": -0.001, "d": 0.003}, "isotropic_a_MHz": {"HSE06": 13.5, "DD-PBE0": 10.8, "r²SCAN": 10.9, "PBEsol": 7.39, "PBEsol on the mesh": 2.84}, "axial_b_MHz": {"HSE06": -0.56, "DD-PBE0": -0.63, "r²SCAN": -0.62, "PBEsol": -0.67, "PBEsol on the mesh": 0.27}, "principal_values_in_HSE06_MHz": [14.4, 13.7, 12.4], "axis_of_b_in_HSE06": "0.71 -0.71 0.00", "notes_on_the_results": {"caution": ["Between the one k-point and the mesh, PBEsol differs by over a third in this shell's largest hyperfine coupling, so every method is rough there."]}}], "agreement_between_methods": {"about": "Each is against HSE06. The overlap is 1 − Σ|s − s′|/Σ(|s| + |s′|) over all atoms, and is 1 where their spins are the same. The counts and the mean are over the shells above that have a principal value of 5 MHz or more in HSE06, and the mean is of the changes' sizes, in the principal value whose axis lies nearest to that of HSE06's largest.", "DD-PBE0": {"overlap_of_the_atoms'_spins": 0.96, "shells_with_the_same_sign_of_a": "7 of 7", "same_strongest_shell": true, "mean_change_in_the_largest_principal_value_percent": 9}, "r²SCAN": {"overlap_of_the_atoms'_spins": 0.96, "shells_with_the_same_sign_of_a": "7 of 7", "same_strongest_shell": true, "mean_change_in_the_largest_principal_value_percent": 9}, "PBEsol": {"overlap_of_the_atoms'_spins": 0.88, "shells_with_the_same_sign_of_a": "7 of 7", "same_strongest_shell": true, "mean_change_in_the_largest_principal_value_percent": 20}}, "host_crystal": {"space_group": "Fd-3m", "primitive_cell_Å": ["0.0000 2.7221 -2.7221", "-2.7221 -2.7221 0.0000", "0.0000 2.7221 2.7221"], "supercell_matrix": [[-3, -6, -3], [-3, 0, 3], [-3, 0, -3]], "nearest_image_Å": 16.3}, "run_times": ["a rough start in PBEsol or PBEsol+U, an HSE06 relaxation, and the couplings in HSE06 and then in the three other methods, and in PBEsol on a mesh, in VASP (217 atoms): 10,487 s on 32 vCPUs (Intel Xeon)."]}